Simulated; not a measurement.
{"formula": "Ga2AsP", "space_group": "R3m", "property": "vacancy", "of": {"defect": "Ga vacancy", "site": ["Ga", "3a", 0, 0, 0], "charge": 0}, "method": {"name": "r²SCAN supercell, relaxed in a fixed cell", "program": "dft", "known_error": "In 25 pure metals the vacancy's energy was 0.3 eV from the measured one on average and up to 1.1 eV off, and five vacancies other than O's in compounds with a gap were 0.2 to 1.1 eV too low; no alloy or metallic compound was checked, and of magnetic compounds only two oxides, whose O vacancies were 0.3 and 0.9 eV too high."}, "notes": ["It is in a supercell of 64 atoms that repeats every 11.1 Å.", "In the compound the chemical potential of Ga is at most its element's, and wherever it is lower, the vacancy costs less by as much.", "The search can miss a lower form, in which a neighbouring anion moves into the empty site. Our studies of charges, which also began from that form, put 8 of 47 such vacancies 0.3 to 1.2 eV lower when neutral.", "This functional tends to spread holes that may really be localised, with a distortion and a deep level, and no starting structure was made to localise a single one.", "Only the neutral defect was calculated, though in a crystal with a gap a charged one may cost less.", "An element's sites are numbered in the order in which the structure lists them.", "The remaining notes are on the crystal's structure and ground state.", "The gap in r²SCAN is typically 20 to 30% too narrow, by our tests."], "caution": "Some of these results are doubtful; see the notes after them.", "values": {"formation_energy_with_its_atom_put_in_its_element_eV": 3.89, "the_same_with_no_atom_moved_eV": 4.25, "element_as": "α-Ga (space group Cmce)", "change_of_net_moment_muB": null}, "structure": {"cell": {"a": 3.93, "c": 19.261}, "sites": [["Ga", "3a", 0, 0, 0], ["Ga", "3a", 0, 0, 0.4952], ["As", "3a", 0, 0, 0.6224], ["P", "3a", 0, 0, 0.1226]], "relaxed_in": "r²SCAN", "starting_structure": "a calculated one from the Materials Project"}, "ground_state": {"method": "r²SCAN", "program": "dft", "energy_above_hull_meV_per_atom": 10, "magnetic_order": "none"}, "notes_on_the_results": {"notes": ["Of the sites that DFT relaxed, the cheapest is Ga1. The energy with no atom moved is rough, since it adds the gain by relaxing as found on the relaxation's coarser k-points.", "Relaxing moves the nearest atoms: 1 P by 0.09 Å inwards; 3 As by 0.26 Å inwards. The distances that shorten by 0.4 Å or more, to under 3.6 Å, are 3 As–As from 3.93 to 3.48 Å.", "It has a moment of 0.74 μB. This cell's electrons don't divide between the spins in whole numbers, as a lone defect's would, so its moment is unsure. The crystal's gap in r²SCAN is 1.46 eV, and the vacancy leaves 3.0 holes in the valence band or near it. Electrons or holes crowd the band of so small a cell, and an estimate of that, 0.02 eV, has been taken off the energy.", "The final run's finer k-points raised the vacancy's energy by 0.33 eV, which is included. A learned potential (PET-OMat) gave DFT its first guesses, and found no other low minimum by pushing the atoms around this vacancy. Four further starting structures for DFT had a new bond between two of the vacancy's anions. Those gave no clearly lower form. Also relaxed: Ga2, 0.51 eV higher (its largest move is As's 0.27 Å).", "The remaining notes are on the crystal's structure and ground state.", "Another structure of this formula, one from Alexandria in space group I-42d, lies 6 meV per atom below the crystal."]}, "run_times": {"this_property": ["The learned potential PET-OMat, relaxations of a supercell with a vacancy (63 atoms, 2 defect positions): 30 s on 16 vCPUs (Intel Xeon).", "r²SCAN relaxation in a fixed cell, 13 runs (4 k-points): from 17 s (63 atoms, 4 steps) to 45 s (63 atoms, spin-polarised, 4 steps) on 16 vCPUs (AMD EPYC), summing to 7.0 min.", "r²SCAN single point, 15 runs (63 atoms, spin-polarised): from 19 s (4 k-points) to 80 s (3×3×3 k-mesh) on 16 vCPUs (AMD EPYC), summing to 7.8 min.", "r²SCAN single point, 2 runs (4 atoms): 6 s (432 k-points) and 10 s (64 k-points) on 4 vCPUs (AMD EPYC).", "Together these used 4.1 vCPU-hours.", "Its runs, timed or not, include those on the perfect crystal, but not any shared ones behind its element's energy."]}}